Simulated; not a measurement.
{"material": "amorphous B₀.₈Sc₀.₂O₁.₅ on GaAs", "family": "amorphous insulators on silicon, germanium and other cubic channels", "design": {"channel": "GaAs", "host": "B", "guest": "Sc", "share": 0.2, "nitrogen": 0}, "what": "one periodic stack of amorphous B₀.₈Sc₀.₂O₁.₅ and GaAs(001), with two interfaces", "formula": "Ga48Sc13As40B51O108", "method": "A stack is periodic, with two abrupt interfaces on GaAs(001), and has no native oxide, interlayer, hydrogen or fixed charge. Both of the channel's faces end in Ga. The insulator has just enough extra anions to take the electrons of the faces' cut bonds. The insulator was melted and quenched between the faces by the learned potential PET-MAD, with every mass set to 25 u, under restraints that keep the channel whole, its back bonds free of anions, the anions apart and the film unpolarised. Then r²SCAN relaxed it for up to about eight steps at one k-point, with the channel's inner planes held, and lined up the two sides by the potentials at their atoms. The insulator's edges are medians over 6 cells of the glass alone, which PET-MAD quenched and r²SCAN relaxed. They are from PBE0 with 1/ε∞ of exact exchange, in one snapshot of PET-MAD's zero-point and 300 K vibrations. The channel's edges are HSE06's at r²SCAN's lattice, with the valence edge raised as spin–orbit coupling raises r²SCAN's. The code is our DFT code, but for the channel's lattice and spin–orbit shift and the glass's ε∞, which are VASP's.", "check_against_measurements": {"summary": "This method failed its check, against internal photoemission from one group on 12 channels and photoemission from seven groups on silicon. Between channels, a change in the insulator's conduction edge over the channel's valence edge was 0.68 eV off (root mean square), where 0.5 was allowed and predicting no change gives 0.70. A change of insulator was 0.69 eV off for electrons, against 0.64, and 0.87 for holes, against 0.92. Without silica, both were about twice as far off as predicting no change. Against internal photoemission, the conduction edges of insulators other than silica lay 0.5 eV too low on silicon, on average, and 0.5 eV too high on germanium. Barriers for holes were 0.7 eV too high on average, and Al₂O₃'s and HfO₂'s on silicon 0.9 to 2.3 eV too high. Nine of the alloy channels weren't compared, SiGe among them. The channel's gap, which the barrier for electrons subtracts, is unchecked, as are the density, the permittivity and the bonds.", "properties": {}}, "caveats": ["The potential feels no long-range field, and it sets where the ions near the interface end up, and so the interface's dipole. Melting eight pairs again in r²SCAN moved their mean barriers by up to 0.7 eV, and the standard errors leave that out.", "A stack has a gap if r²SCAN gives it over 0.3 eV at its one k-point. The others are averaged in, and the mean is unsound if they are the majority.", "By our own rule, a cell is partly crystallised if its cations' strongest Bragg peak is over half a perfect crystal's. Glassy ones have 0.15 to 0.4 of it, and some lie between.", "The hybrid's gaps of these glasses can miss those of real films by about 2 eV either way. Silica's is 9.9 eV against a measured 8.9 (Afanas'ev and Stesmans, 2000)."], "this_stack": {"electron_barrier_ev": 3.576, "hole_barrier_ev": 3.978, "r2scan_gap_at_one_k_point_ev": 1.83}, "mean_of_all_stacks": {"electron_barrier_ev": 3.597, "hole_barrier_ev": 3.955, "percent_with_a_gap": 90.0}, "partly_crystallised": false, "strongest_bragg_peak_of_the_cations": 0.104, "mean_atom_of_the_channel_faces": {"bonds_to_insulator_anions": 2.062, "bonds_to_insulator_cations": 0.062, "bonds_along_the_face": 0.0, "share_with_under_four_bonds": 0.125}, "largest_force_left_ev_angstrom": 0.112, "quench_ps": 13.8, "structure_from_learned_potential": {"lattice_angstrom": [[11.336, 0.0, 0.0], [0.0, 11.336, 0.0], [0.0, 0.0, 35.481]], "sites_fractional": [["Ga", 0.0153, 0.0176, 0.398], ["Ga", 0.2091, 0.2139, 0.3878], ["Ga", 0.0193, 0.5179, 0.4015], ["Ga", 0.2494, 0.7452, 0.3984], ["Ga", 0.4657, 0.9626, 0.3948], ["Ga", 0.7604, 0.2423, 0.4015], ["Ga", 0.5168, 0.5127, 0.3963], ["Ga", 0.7435, 0.7347, 0.4029], ["As", 0.1235, 0.3824, 0.3577], ["As", 0.378, 0.1231, 0.359], ["As", 0.1202, 0.8703, 0.3594], ["As", 0.3749, 0.6213, 0.359], ["As", 0.6304, 0.3682, 0.3613], ["As", 0.8781, 0.1268, 0.3578], ["As", 0.6275, 0.8692, 0.361], ["As", 0.876, 0.6218, 0.3616], ["Ga", 0.998, 0.2519, 0.3185], ["Ga", 0.2465, 0.9949, 0.3197], ["Ga", 0.9968, 0.7494, 0.32], ["Ga", 0.2523, 0.4995, 0.3182], ["Ga", 0.5028, 0.2519, 0.3198], ["Ga", 0.7499, 0.0004, 0.3203], ["Ga", 0.5014, 0.7494, 0.3195], ["Ga", 0.7508, 0.497, 0.3207], ["As", 0.125, 0.125, 0.2796], ["As", 0.375, 0.375, 0.2796], ["As", 0.125, 0.625, 0.2796], ["As", 0.375, 0.875, 0.2796], ["As", 0.625, 0.125, 0.2796], ["As", 0.875, 0.375, 0.2796], ["As", 0.625, 0.625, 0.2796], ["As", 0.875, 0.875, 0.2796], ["Ga", 0.0, 0.0, 0.2396], ["Ga", 0.25, 0.25, 0.2396], ["Ga", 0.0, 0.5, 0.2396], ["Ga", 0.25, 0.75, 0.2396], ["Ga", 0.5, 0.0, 0.2396], ["Ga", 0.75, 0.25, 0.2396], ["Ga", 0.5, 0.5, 0.2396], ["Ga", 0.75, 0.75, 0.2396], ["As", 0.125, 0.375, 0.1997], ["As", 0.375, 0.125, 0.1997], ["As", 0.125, 0.875, 0.1997], ["As", 0.375, 0.625, 0.1997], ["As", 0.625, 0.375, 0.1997], ["As", 0.875, 0.125, 0.1997], ["As", 0.625, 0.875, 0.1997], ["As", 0.875, 0.625, 0.1997], ["Ga", 0.0, 0.25, 0.1598], ["Ga", 0.25, 0.0, 0.1598], ["Ga", 0.0, 0.75, 0.1598], ["Ga", 0.25, 0.5, 0.1598], ["Ga", 0.5, 0.25, 0.1598], ["Ga", 0.75, 0.0, 0.1598], ["Ga", 0.5, 0.75, 0.1598], ["Ga", 0.75, 0.5, 0.1598], ["As", 0.125, 0.125, 0.1198], ["As", 0.375, 0.375, 0.1198], ["As", 0.125, 0.625, 0.1198], ["As", 0.375, 0.875, 0.1198], ["As", 0.625, 0.125, 0.1198], ["As", 0.875, 0.375, 0.1198], ["As", 0.625, 0.625, 0.1198], ["As", 0.875, 0.875, 0.1198], ["Ga", 0.9951, 0.0022, 0.0792], ["Ga", 0.257, 0.2481, 0.0782], ["Ga", 0.0052, 0.4932, 0.0801], ["Ga", 0.2572, 0.7462, 0.0789], ["Ga", 0.4973, 0.0055, 0.0802], ["Ga", 0.7585, 0.2424, 0.0771], ["Ga", 0.4992, 0.5039, 0.078], ["Ga", 0.752, 0.7477, 0.0796], ["As", 0.1319, 0.3704, 0.0378], ["As", 0.389, 0.1307, 0.0341], ["As", 0.1297, 0.879, 0.0438], ["As", 0.3905, 0.6361, 0.035], ["As", 0.6223, 0.3702, 0.0376], ["As", 0.873, 0.1117, 0.0341], ["As", 0.626, 0.8832, 0.042], ["As", 0.8864, 0.6257, 0.0396], ["Ga", 0.0345, 0.211, 0.9998], ["Ga", 0.2446, 0.0057, 0.0013], ["Ga", 0.0342, 0.7385, 0.0024], ["Ga", 0.2453, 0.5193, 0.002], ["Ga", 0.5314, 0.2405, 0.9885], ["Ga", 0.694, 0.0013, 0.9881], ["Ga", 0.4688, 0.8319, 0.9972], ["Ga", 0.781, 0.4726, 0.0081], ["O", 0.1854, 0.5094, 0.8749], ["O", 0.1237, 0.9463, 0.9006], ["B", 0.6976, 0.1059, 0.465], ["O", 0.3534, 0.3812, 0.8935], ["O", 0.7084, 0.0326, 0.7695], ["O", 0.727, 0.0939, 0.8941], ["B", 0.8394, 0.8794, 0.5751], ["O", 0.9481, 0.2311, 0.5527], ["B", 0.913, 0.2865, 0.5207], ["O", 0.1647, 0.5019, 0.754], ["O", 0.616, 0.5262, 0.6201], ["Sc", 0.3803, 0.8024, 0.7368], ["B", 0.973, 0.827, 0.5222], ["O", 0.1922, 0.1157, 0.696], ["O", 0.6623, 0.1572, 0.9697], ["B", 0.2244, 0.573, 0.7285], ["B", 0.1678, 0.6493, 0.4575], ["O", 0.4517, 0.2447, 0.8438], ["O", 0.3864, 0.9652, 0.7588], ["O", 0.8624, 0.1097, 0.8417], ["O", 0.0383, 0.7378, 0.5389], ["O", 0.8654, 0.7295, 0.833], ["B", 0.6454, 0.0579, 0.8001], ["O", 0.9996, 0.2787, 0.952], ["Sc", 0.2769, 0.8533, 0.9233], ["B", 0.9208, 0.0425, 0.71], ["B", 0.2281, 0.1351, 0.6609], ["B", 0.8832, 0.1808, 0.581], ["B", 0.7286, 0.5498, 0.6046], ["B", 0.7573, 0.0756, 0.8577], ["O", 0.6306, 0.626, 0.4199], ["B", 0.7052, 0.2808, 0.5105], ["B", 0.9062, 0.5507, 0.6068], ["O", 0.8012, 0.3483, 0.5224], ["O", 0.8179, 0.6216, 0.6288], ["O", 0.2816, 0.2385, 0.6502], ["Sc", 0.1581, 0.2033, 0.802], ["B", 0.8057, 0.7818, 0.8033], ["Sc", 0.5973, 0.9563, 0.9092], ["O", 0.264, 0.9231, 0.51], ["B", 0.8689, 0.1124, 0.6454], ["B", 0.1317, 0.9723, 0.626], ["B", 0.9615, 0.1299, 0.8631], ["O", 0.8225, 0.4735, 0.5909], ["O", 0.1331, 0.7561, 0.6613], ["O", 0.7418, 0.7973, 0.6544], ["B", 0.8114, 0.7479, 0.6298], ["O", 0.4007, 0.7592, 0.636], ["O", 0.0152, 0.5755, 0.6028], ["O", 0.5549, 0.9259, 0.9632], ["O", 0.2728, 0.7078, 0.4542], ["O", 0.5127, 0.7389, 0.7655], ["O", 0.8416, 0.3933, 0.9685], ["O", 0.8487, 0.5418, 0.8637], ["Sc", 0.5871, 0.9942, 0.5402], ["B", 0.8993, 0.8609, 0.4539], ["O", 0.4956, 0.9759, 0.446], ["B", 0.5004, 0.2484, 0.5285], ["O", 0.1201, 0.6145, 0.4903], ["B", 0.3733, 0.0951, 0.9064], ["O", 0.0129, 0.4886, 0.9397], ["B", 0.3647, 0.3849, 0.9351], ["O", 0.9015, 0.9006, 0.5431], ["O", 0.1187, 0.637, 0.4212], ["O", 0.7632, 0.0525, 0.6379], ["O", 0.0191, 0.0334, 0.7299], ["O", 0.5307, 0.6333, 0.9087], ["O", 0.2669, 0.1511, 0.5552], ["O", 0.8415, 0.3279, 0.4357], ["O", 0.6759, 0.9938, 0.4814], ["O", 0.1107, 0.7524, 0.9136], ["B", 0.8804, 0.8757, 0.9445], ["O", 0.6839, 0.5012, 0.9027], ["O", 0.3042, 0.034, 0.9308], ["Sc", 0.3568, 0.8604, 0.472], ["B", 0.809, 0.655, 0.8574], ["B", 0.4412, 0.7141, 0.9073], ["B", 0.3105, 0.2575, 0.5632], ["O", 0.0564, 0.9453, 0.655], ["O", 0.6805, 0.1284, 0.4288], ["O", 0.6802, 0.6205, 0.5712], ["O", 0.7323, 0.9362, 0.5794], ["O", 0.8794, 0.8002, 0.6018], ["B", 0.123, 0.8625, 0.6775], ["O", 0.1772, 0.9058, 0.7095], ["O", 0.0219, 0.4296, 0.4434], ["O", 0.1008, 0.3751, 0.7047], ["O", 0.7368, 0.1827, 0.4918], ["O", 0.5501, 0.1314, 0.7967], ["B", 0.9568, 0.3958, 0.9526], ["O", 0.4449, 0.9435, 0.5778], ["O", 0.2681, 0.689, 0.5897], ["Sc", 0.1102, 0.7271, 0.6063], ["O", 0.0706, 0.15, 0.8486], ["B", 0.9431, 0.3487, 0.4547], ["O", 0.92, 0.9595, 0.4341], ["B", 0.641, 0.6116, 0.8957], ["O", 0.8135, 0.7816, 0.4459], ["O", 0.1352, 0.103, 0.9752], ["O", 0.9557, 0.1286, 0.9021], ["O", 0.9289, 0.865, 0.9087], ["O", 0.5097, 0.1309, 0.5217], ["O", 0.1195, 0.1256, 0.4165], ["O", 0.2738, 0.6732, 0.739], ["B", 0.2372, 0.3253, 0.6266], ["Sc", 0.156, 0.584, 0.9248], ["O", 0.3413, 0.1355, 0.7989], ["O", 0.9319, 0.1632, 0.6161], ["O", 0.2842, 0.4575, 0.9524], ["O", 0.5979, 0.321, 0.5202], ["O", 0.9309, 0.5729, 0.5169], ["O", 0.4548, 0.8324, 0.8991], ["O", 0.3008, 0.1766, 0.887], ["Sc", 0.8134, 0.2168, 0.9267], ["O", 0.4702, 0.6464, 0.584], ["B", 0.6106, 0.5572, 0.4537], ["B", 0.3144, 0.0468, 0.7703], ["B", 0.3503, 0.2697, 0.8645], ["O", 0.4995, 0.822, 0.6921], ["O", 0.5231, 0.9359, 0.6414], ["B", 0.4681, 0.8323, 0.6559], ["O", 0.6779, 0.5654, 0.4843], ["O", 0.1703, 0.412, 0.6421], ["O", 0.9733, 0.8337, 0.4844], ["Sc", 0.771, 0.5296, 0.5274], ["B", 0.6238, 0.7696, 0.7676], ["O", 0.6805, 0.8458, 0.7409], ["O", 0.2208, 0.0531, 0.6307], ["B", 0.7183, 0.0564, 0.5998], ["O", 0.7079, 0.6941, 0.8767], ["O", 0.5908, 0.0726, 0.5968], ["O", 0.7706, 0.1423, 0.5751], ["O", 0.9099, 0.1218, 0.6806], ["B", 0.1169, 0.3963, 0.7429], ["O", 0.8487, 0.8727, 0.7824], ["O", 0.5264, 0.8682, 0.5006], ["Sc", 0.2703, 0.9844, 0.5601], ["O", 0.1333, 0.9112, 0.5926], ["O", 0.9365, 0.8329, 0.975], ["O", 0.674, 0.0161, 0.8363], ["O", 0.2335, 0.5325, 0.6915], ["B", 0.5698, 0.9403, 0.4731], ["O", 0.3394, 0.8753, 0.4121], ["B", 0.5125, 0.9839, 0.6063], ["O", 0.1454, 0.6361, 0.9824], ["B", 0.7879, 0.4617, 0.8862], ["B", 0.0487, 0.8521, 0.9065], ["O", 0.486, 0.0796, 0.8991], ["O", 0.3307, 0.6817, 0.9186], ["O", 0.2623, 0.3322, 0.5894], ["O", 0.256, 0.3296, 0.8429], ["B", 0.1677, 0.4391, 0.6798], ["O", 0.5182, 0.4822, 0.4472], ["O", 0.4085, 0.304, 0.5447], ["O", 0.6962, 0.7338, 0.7964], ["B", 0.1438, 0.0289, 0.7218], ["B", 0.4517, 0.1692, 0.8141], ["B", 0.0297, 0.6364, 0.5146], ["O", 0.8208, 0.3491, 0.8922], ["O", 0.3164, 0.8665, 0.9802], ["Sc", 0.6698, 0.9108, 0.6871], ["B", 0.3759, 0.6968, 0.6033], ["O", 0.4453, 0.3141, 0.9509], ["O", 0.9732, 0.291, 0.4887], ["O", 0.822, 0.9711, 0.7183], ["Sc", 0.1347, 0.1165, 0.9149], ["O", 0.7754, 0.9357, 0.9471], ["B", 0.7735, 0.9311, 0.7562], ["B", 0.5732, 0.5984, 0.5917], ["O", 0.1973, 0.0625, 0.7608], ["O", 0.0916, 0.3133, 0.769], ["B", 0.2535, 0.4208, 0.8692]]}, "structure_after_r2scan": {"lattice_angstrom": [[11.336, 0.0, 0.0], [0.0, 11.336, 0.0], [0.0, 0.0, 35.481]], "sites_fractional": [["Ga", 0.0145, 0.0147, 0.3947], ["Ga", 0.2078, 0.2104, 0.3896], ["Ga", 0.0199, 0.5152, 0.4025], ["Ga", 0.2476, 0.7503, 0.3988], ["Ga", 0.4656, 0.9687, 0.3958], ["Ga", 0.7588, 0.2483, 0.4025], ["Ga", 0.5163, 0.5111, 0.3961], ["Ga", 0.7407, 0.7359, 0.4057], ["As", 0.1241, 0.3803, 0.3591], ["As", 0.3761, 0.1244, 0.3587], ["As", 0.1238, 0.8711, 0.3576], ["As", 0.3737, 0.6223, 0.3604], ["As", 0.63, 0.3692, 0.361], ["As", 0.876, 0.1317, 0.3584], ["As", 0.6274, 0.871, 0.3631], ["As", 0.8748, 0.6235, 0.3637], ["Ga", 0.9986, 0.2528, 0.3186], ["Ga", 0.2482, 0.9963, 0.3188], ["Ga", 0.9958, 0.7477, 0.3203], ["Ga", 0.2525, 0.4995, 0.319], ["Ga", 0.5023, 0.2522, 0.3195], ["Ga", 0.7498, 0.0005, 0.321], ["Ga", 0.502, 0.7505, 0.3207], ["Ga", 0.7522, 0.4995, 0.3211], ["As", 0.125, 0.125, 0.2796], ["As", 0.375, 0.375, 0.2796], ["As", 0.125, 0.625, 0.2796], ["As", 0.375, 0.875, 0.2796], ["As", 0.625, 0.125, 0.2796], ["As", 0.875, 0.375, 0.2796], ["As", 0.625, 0.625, 0.2796], ["As", 0.875, 0.875, 0.2796], ["Ga", 0.0, 0.0, 0.2396], ["Ga", 0.25, 0.25, 0.2396], ["Ga", 0.0, 0.5, 0.2396], ["Ga", 0.25, 0.75, 0.2396], ["Ga", 0.5, 0.0, 0.2396], ["Ga", 0.75, 0.25, 0.2396], ["Ga", 0.5, 0.5, 0.2396], ["Ga", 0.75, 0.75, 0.2396], ["As", 0.125, 0.375, 0.1997], ["As", 0.375, 0.125, 0.1997], ["As", 0.125, 0.875, 0.1997], ["As", 0.375, 0.625, 0.1997], ["As", 0.625, 0.375, 0.1997], ["As", 0.875, 0.125, 0.1997], ["As", 0.625, 0.875, 0.1997], ["As", 0.875, 0.625, 0.1997], ["Ga", 0.0, 0.25, 0.1598], ["Ga", 0.25, 0.0, 0.1598], ["Ga", 0.0, 0.75, 0.1598], ["Ga", 0.25, 0.5, 0.1598], ["Ga", 0.5, 0.25, 0.1598], ["Ga", 0.75, 0.0, 0.1598], ["Ga", 0.5, 0.75, 0.1598], ["Ga", 0.75, 0.5, 0.1598], ["As", 0.125, 0.125, 0.1198], ["As", 0.375, 0.375, 0.1198], ["As", 0.125, 0.625, 0.1198], ["As", 0.375, 0.875, 0.1198], ["As", 0.625, 0.125, 0.1198], ["As", 0.875, 0.375, 0.1198], ["As", 0.625, 0.625, 0.1198], ["As", 0.875, 0.875, 0.1198], ["Ga", 0.9917, 0.0038, 0.0789], ["Ga", 0.2549, 0.2486, 0.0793], ["Ga", 0.0022, 0.4947, 0.0804], ["Ga", 0.2522, 0.7494, 0.0796], ["Ga", 0.4971, 0.0045, 0.0808], ["Ga", 0.7546, 0.2451, 0.0775], ["Ga", 0.4988, 0.5052, 0.0781], ["Ga", 0.7526, 0.7451, 0.0801], ["As", 0.1281, 0.3714, 0.0401], ["As", 0.3806, 0.1274, 0.0358], ["As", 0.1253, 0.8798, 0.0438], ["As", 0.3829, 0.636, 0.0362], ["As", 0.6198, 0.3727, 0.0373], ["As", 0.8626, 0.1129, 0.0345], ["As", 0.6211, 0.8751, 0.0439], ["As", 0.8793, 0.62, 0.0386], ["Ga", 0.026, 0.2165, 0.0034], ["Ga", 0.2411, 0.0053, 0.9997], ["Ga", 0.0218, 0.7419, 0.0039], ["Ga", 0.2332, 0.5228, 0.0039], ["Ga", 0.5134, 0.2421, 0.9927], ["Ga", 0.6813, 0.0008, 0.9923], ["Ga", 0.4575, 0.8222, 0.0004], ["Ga", 0.7801, 0.4644, 0.0041], ["O", 0.172, 0.5133, 0.877], ["O", 0.1052, 0.9572, 0.907], ["B", 0.6771, 0.1306, 0.4687], ["O", 0.3385, 0.3836, 0.8971], ["O", 0.6659, 0.0326, 0.7681], ["O", 0.6957, 0.0915, 0.8962], ["B", 0.8029, 0.9162, 0.5769], ["O", 0.9265, 0.2407, 0.5565], ["B", 0.8939, 0.3013, 0.5249], ["O", 0.1347, 0.5135, 0.7743], ["O", 0.6147, 0.5274, 0.628], ["Sc", 0.3347, 0.8077, 0.7401], ["B", 0.9346, 0.8743, 0.5208], ["O", 0.1572, 0.1291, 0.7087], ["O", 0.6437, 0.1574, 0.9726], ["B", 0.1931, 0.5975, 0.753], ["B", 0.1398, 0.6747, 0.4573], ["O", 0.4324, 0.2419, 0.8508], ["O", 0.3551, 0.9592, 0.7695], ["O", 0.8415, 0.1211, 0.8484], ["O", 0.9998, 0.7814, 0.5332], ["O", 0.8101, 0.7358, 0.8383], ["B", 0.616, 0.0671, 0.8005], ["O", 0.0407, 0.2909, 0.9543], ["Sc", 0.2575, 0.8563, 0.9262], ["B", 0.8982, 0.0306, 0.714], ["B", 0.1868, 0.1576, 0.6735], ["B", 0.8591, 0.1957, 0.5852], ["B", 0.7217, 0.5675, 0.6118], ["B", 0.7322, 0.0827, 0.86], ["O", 0.6266, 0.6236, 0.4206], ["B", 0.6831, 0.3076, 0.5171], ["B", 0.896, 0.5929, 0.6167], ["O", 0.7858, 0.368, 0.528], ["O", 0.7962, 0.6598, 0.6341], ["O", 0.2451, 0.2602, 0.6662], ["Sc", 0.1343, 0.2052, 0.8132], ["B", 0.7548, 0.786, 0.8077], ["Sc", 0.5764, 0.9542, 0.9154], ["O", 0.2406, 0.9716, 0.5105], ["B", 0.8468, 0.1116, 0.6482], ["B", 0.1138, 0.9846, 0.6334], ["B", 0.9338, 0.1415, 0.8728], ["O", 0.8267, 0.5034, 0.6015], ["O", 0.2041, 0.7748, 0.6736], ["O", 0.6966, 0.8301, 0.6545], ["B", 0.7746, 0.7838, 0.6317], ["O", 0.4277, 0.7721, 0.6315], ["O", 0.0046, 0.6254, 0.6182], ["O", 0.5367, 0.9297, 0.9689], ["O", 0.2366, 0.7448, 0.459], ["O", 0.4763, 0.7298, 0.7603], ["O", 0.8549, 0.3633, 0.9714], ["O", 0.7942, 0.547, 0.8688], ["Sc", 0.5515, 0.027, 0.544], ["B", 0.8781, 0.8711, 0.4512], ["O", 0.4748, 0.007, 0.4474], ["B", 0.4813, 0.2831, 0.5396], ["O", 0.0672, 0.6439, 0.4857], ["B", 0.3517, 0.0986, 0.9152], ["O", 0.9915, 0.4915, 0.9378], ["B", 0.3486, 0.3882, 0.9387], ["O", 0.8655, 0.9402, 0.5454], ["O", 0.1203, 0.6385, 0.4199], ["O", 0.73, 0.0786, 0.6426], ["O", 0.9905, 0.0241, 0.7372], ["O", 0.5171, 0.6528, 0.9302], ["O", 0.2457, 0.1919, 0.5671], ["O", 0.834, 0.3387, 0.437], ["O", 0.6464, 0.0239, 0.4872], ["O", 0.0937, 0.7596, 0.916], ["B", 0.8625, 0.8791, 0.9474], ["O", 0.6805, 0.5288, 0.9249], ["O", 0.2836, 0.0406, 0.9409], ["Sc", 0.328, 0.8951, 0.4727], ["B", 0.762, 0.6631, 0.8647], ["B", 0.4237, 0.7199, 0.9166], ["B", 0.2973, 0.2923, 0.5781], ["O", 0.0586, 0.9125, 0.6605], ["O", 0.6808, 0.1371, 0.4315], ["O", 0.661, 0.624, 0.5775], ["O", 0.6958, 0.9736, 0.5817], ["O", 0.8402, 0.8372, 0.6037], ["B", 0.144, 0.8679, 0.6869], ["O", 0.1688, 0.9204, 0.7201], ["O", 0.0191, 0.431, 0.4457], ["O", 0.1013, 0.3966, 0.7193], ["O", 0.702, 0.2174, 0.4938], ["O", 0.5207, 0.141, 0.799], ["B", 0.9659, 0.3885, 0.9527], ["O", 0.4102, 0.9816, 0.582], ["O", 0.2639, 0.7085, 0.5947], ["Sc", 0.1255, 0.7541, 0.6221], ["O", 0.0461, 0.1601, 0.8603], ["B", 0.9334, 0.3575, 0.4572], ["O", 0.9078, 0.9211, 0.4181], ["B", 0.625, 0.6314, 0.9149], ["O", 0.795, 0.7839, 0.4516], ["O", 0.1127, 0.0949, 0.9813], ["O", 0.921, 0.1429, 0.9116], ["O", 0.9118, 0.8716, 0.9117], ["O", 0.4801, 0.1694, 0.5278], ["O", 0.1218, 0.1133, 0.417], ["O", 0.2221, 0.704, 0.7652], ["B", 0.2272, 0.3574, 0.6436], ["Sc", 0.1379, 0.5892, 0.9266], ["O", 0.3144, 0.1291, 0.8094], ["O", 0.9113, 0.1585, 0.6184], ["O", 0.2684, 0.462, 0.9548], ["O", 0.5821, 0.352, 0.5315], ["O", 0.9069, 0.5993, 0.5253], ["O", 0.4362, 0.8342, 0.9042], ["O", 0.2802, 0.1804, 0.8954], ["Sc", 0.7657, 0.2169, 0.9309], ["O", 0.4485, 0.6119, 0.5909], ["B", 0.6006, 0.5595, 0.4546], ["B", 0.2839, 0.0416, 0.7812], ["B", 0.3316, 0.2694, 0.8717], ["O", 0.4581, 0.8481, 0.6943], ["O", 0.4824, 0.9724, 0.646], ["B", 0.4443, 0.8566, 0.6569], ["O", 0.657, 0.577, 0.4873], ["O", 0.1882, 0.4584, 0.6607], ["O", 0.9327, 0.906, 0.4841], ["Sc", 0.7487, 0.5483, 0.531], ["B", 0.5833, 0.7681, 0.7668], ["O", 0.6466, 0.8437, 0.7416], ["O", 0.1692, 0.0864, 0.6416], ["B", 0.6837, 0.0915, 0.6046], ["O", 0.6746, 0.708, 0.8891], ["O", 0.5573, 0.1088, 0.6019], ["O", 0.7402, 0.1795, 0.5816], ["O", 0.9031, 0.0971, 0.6812], ["B", 0.0997, 0.4089, 0.7583], ["O", 0.804, 0.8741, 0.7868], ["O", 0.4906, 0.9035, 0.504], ["Sc", 0.2411, 0.0242, 0.5612], ["O", 0.1272, 0.9328, 0.5989], ["O", 0.9182, 0.8358, 0.9779], ["O", 0.6555, 0.0292, 0.8354], ["O", 0.223, 0.566, 0.7158], ["B", 0.5411, 0.972, 0.4765], ["O", 0.3464, 0.8726, 0.413], ["B", 0.4772, 0.0214, 0.6109], ["O", 0.13, 0.635, 0.984], ["B", 0.7514, 0.4737, 0.8972], ["B", 0.0321, 0.8611, 0.9104], ["O", 0.4621, 0.0776, 0.9062], ["O", 0.3113, 0.6828, 0.921], ["O", 0.2543, 0.3626, 0.6065], ["O", 0.2371, 0.326, 0.8485], ["B", 0.1709, 0.472, 0.6988], ["O", 0.5144, 0.4783, 0.4472], ["O", 0.3987, 0.337, 0.5609], ["O", 0.6451, 0.741, 0.7993], ["B", 0.1161, 0.0364, 0.7328], ["B", 0.427, 0.1695, 0.8206], ["B", 0.9929, 0.6728, 0.5143], ["O", 0.7652, 0.3568, 0.8987], ["O", 0.3064, 0.8569, 0.9817], ["Sc", 0.629, 0.9324, 0.6918], ["B", 0.3752, 0.6977, 0.6057], ["O", 0.4289, 0.3171, 0.9545], ["O", 0.953, 0.3027, 0.4927], ["O", 0.794, 0.9691, 0.7216], ["Sc", 0.1078, 0.1317, 0.9237], ["O", 0.755, 0.9355, 0.95], ["B", 0.7363, 0.9292, 0.7583], ["B", 0.5596, 0.5862, 0.5989], ["O", 0.1663, 0.0633, 0.7719], ["O", 0.0688, 0.3169, 0.7806], ["B", 0.2376, 0.4226, 0.8728]]}, "definitions": "The barrier for holes is the channel's valence edge less the insulator's, and that for electrons is the insulator's conduction edge less the channel's. By our own rule, the glass's valence edge passes over one filled level for every 20 anions, which in oxides usually puts it 0.2 to 0.7 eV under the highest, and with nitrogen can put it further. Its conduction edge passes over up to as many empty levels that are spread over fewer than ten atoms.", "run_times": ["r²SCAN and HSE06 on the channel's crystal in our DFT code (8 atoms): 46 s on 16 vCPUs (Intel Xeon).", "melt, quench and vibrations of the glass with PET-MAD, 6 runs (125 atoms): 2,431 to 2,560 s each on 4 vCPUs (AMD EPYC).", "r²SCAN relaxation of the glass in our DFT code, 6 runs (125 atoms): 290 to 943 s each on 16 vCPUs (AMD EPYC).", "levels of the glass in our DFT code, once with HSE06 and twice with dielectric-dependent PBE0, 6 runs (125 atoms): 259 to 428 s each on 16 vCPUs (AMD EPYC, Intel Xeon).", "melt and quench of the insulator on the channel with PET-MAD, 10 runs (260 atoms): 1,146 to 5,089 s each on 16 vCPUs (AMD EPYC).", "r²SCAN relaxation of the stack in our DFT code, 10 runs (260 atoms): 197 to 626 s each on 16 vCPUs (AMD EPYC, Intel Xeon)."]}